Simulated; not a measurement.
{"formula": "Rb4Cd2PbSn", "space_group": "Amm2", "property": "refractive index and optical absorption", "method": {"name": "r²SCAN with spin–orbit coupling, by independent particles, with the shift that would give HSE06's gap without the coupling, and without excitons, local fields or phonons", "program": "dft", "known_error": "In our tests it missed 15 measured gaps of compounds of Tl, Pb or Bi by 0.4 eV on average, mostly too low, and eight refractive indices were 4% too high."}, "notes": ["Each transition is smeared by 0.1 eV, which limits how well an onset is placed.", "The remaining notes are on the crystal's structure and ground state.", "Without spin–orbit coupling, the gap in r²SCAN of a compound of Pb, Bi or Po can be far wider than the real one, as it is in PbTe and Bi₂Te₃."], "caution": "Some of these results are doubtful; see the notes after them.", "structure": {"cell": {"a": 6.759, "b": 11.486, "c": 8.768}, "sites": [["Rb", "4d", 0, 0.1697, 0], ["Rb", "4e", 0.5, 0.1712, 0.2919], ["Cd", "4c", 0.2515, 0, 0.6499], ["Pb", "2a", 0, 0, 0.39], ["Sn", "2b", 0.5, 0, 0.9032]], "relaxed_in": "r²SCAN", "starting_structure": "a calculated one from the Open Quantum Materials Database"}, "values": {"refractive_index_at_long_wavelengths": 3.36, "electronic_permittivity": 11.3, "refractive_index_at_589_nm": 3.72, "refractive_index_at_589_nm_by_polarisation": {"along a": 4.16, "along b": 2.4, "along c": 4.31}, "birefringence_at_long_wavelengths": 0.7, "birefringence_at_589_nm": 1.914, "abbe_number": null, "onset_of_direct_absorption_at_1_per_μm_eV": 0.74, "onset_above_band_gap_eV": 0.29, "onset_of_direct_absorption_at_10_per_μm_eV": 1.46, "direct_absorption_at_589_nm_per_μm": 58, "efficiency_of_an_ideal_solar_cell_0.5_μm_thick_by_direct_absorption_percent": 10.2}, "ground_state": {"method": "r²SCAN", "program": "dft", "energy_above_hull_meV_per_atom": 0, "magnetic_order": "none"}, "notes_on_the_results": {"notes": ["Every transition is moved up by 0.17 eV, which without the coupling would make the least direct gap 0.65 eV, as in HSE06. The coupling narrows r²SCAN's least direct gap by 0.02 eV, to 0.47 eV, which the shift makes 0.63 eV. It widens r²SCAN's band gap by 0.01 eV, and the same change turns the 0.44 eV in HSE06 into 0.45 eV.", "Some polarisation reaches 1 per μm at 0.64 eV, and at 0.93 eV all of them do, a spread of 0.29 eV. By axis, it is first reached at 0.93 eV along a, 0.64 eV along b and 0.91 eV along c.", "Up to 8 eV, the mean ε₂, smoothed by 0.1 eV, has peaks of 20 at 2.1 eV and 5.2 at 4.7 eV.", "Light of 589 nm lies above the direct gap, so the index there is the real part of a complex one, which we haven't tested and which can change fast with the wavelength. The mean index doesn't rise from 656 nm to 486, where it is 4.27 and 2.11, so it has no Abbe number.", "Sunlight (AM1.5G) offers 66.8 mA/cm² above the band gap of 0.45 eV, of which a film 500 nm thick on a mirror, with no reflection at its front, absorbs 57.8 by direct transitions. With only the radiative loss of a perfect absorber with that gap, a film's efficiency would be 10.2%.", "Without the coupling, by the same functional and shift, absorption would reach 1 per μm at 0.75 eV, which is 0.31 eV above its band gap of 0.44 eV; the spread between polarisations would be 0.42 eV; at 589 nm the absorption would be 61 per μm and the index 3.97; a film's efficiency would be 9.8%.", "The coupling could be strong enough here to have inverted the bands, which this crystal's symmetry wouldn't show. If it has, this isn't an ordinary insulator's spectrum.", "The onsets share the error of HSE06's gap. In our tests on 27 semiconductors to which it gave under 1 eV, HSE06 missed the measured gap by 0.2 eV on average."]}, "run_times": {"this_property": ["r²SCAN single point, 2 runs (8 atoms): 15 s (32 k-points) and 41 s (144 k-points) on 4 vCPUs (Intel Xeon).", "HSE06 single point with band energies (8 atoms, 54 k-points, bands at 7 k-points): 17 s on 16 vCPUs (AMD EPYC).", "r²SCAN+SOC single point with band energies (8 atoms, 48 k-points, with a search for the band edges over many further k-points): 9 s on 16 vCPUs (AMD EPYC).", "r²SCAN+SOC ground state and band symmetries (8 atoms, 4×4×4 k-mesh): 93 s on 16 vCPUs (Intel Xeon).", "r²SCAN+SOC single point with independent-particle optics (8 atoms, 105 k-points, 2,835-point k-mesh for the optics, 218 bands): 6.0 min on 16 vCPUs (AMD EPYC).", "r²SCAN single point with independent-particle optics (8 atoms, 105 k-points, 2,835-point k-mesh for the optics, 109 bands): 59 s on 16 vCPUs (AMD EPYC).", "r²SCAN single point with independent-particle optics (8 atoms, 90 k-points, 109 bands, k·p interpolation between the k-points): 1.7 min on 4 vCPUs (Intel Xeon).", "Together these used 2.6 vCPU-hours."]}}